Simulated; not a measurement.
{"material": "amorphous B₇₄H₁₂C₇N₇ at 2.340 g/cm³", "family": "covalent amorphous films", "design": {"base": "B", "second": "N", "second_percent": 7, "third": "H", "third_percent": 12, "fourth": "C", "fourth_percent": 7, "packing": 93}, "nominal_atomic_percent": {"B": 74.0, "C": 7.0, "H": 12.0, "N": 7.0}, "method": "One cell of this glass, which learned potentials quenched from the melt and DFT then relaxed. One cell's values scatter about the glass's. Springs hindered gas molecules from forming while it was hot, and where there is Si they also hinder any O from bonding to C or H. The density is an input. So fast a quench leaves far more dangling bonds than a real film has, and the composition may really crystallise or unmix. VASP then calculated the cells in r²SCAN+rVV10 at one k-point, without spin. A cell counts as relaxed if no force is over 0.15 eV/Å. A learned potential proposes how the ions follow a strain or a field, and directions in which it slides are pinned. That can leave one cell's modulus a fifth too high. The moduli are Voigt's averages, an upper bound. Neighbours are counted within 0.4 Å of the sum of their covalent radii but not across four-membered rings, and their means are over the atoms other than hydrogen. The mean bond length averages each kind of bond's median, and leaves out bonds to hydrogen. The formation energy is from the elements' crystals and molecules, whose runs had their own cutoff and k-meshes, with no correction. The electrons' responses are plain r²SCAN's. The spectrum is of independent electrons on a finer mesh, with the empty bands raised by HSE06's shift. The index is at 633 nm, from ε∞ in a finite field, with that spectrum's dispersion. A defect's absorption can pull a cell's index below √ε∞.", "check_against_measurements": {"summary": "Against measurements on deposited films, at their measured densities, this method's mean error, and its root-mean-square error in a change, were: Young's modulus 15% high and 31% (9 cases, and 4 with no value); index 31% high and 76% (10 cases, and 7 with no value); dielectric constant κ 4% low and 23% (13 cases, and 1 with no value). Over amorphous materials of all sorts, they were 1% high and 2% for 50 bond lengths, and 1% high and 13% for 53 coordination numbers. The index did no better than predicting no change. No formation energy or thermal conductivity was compared.", "properties": {"Young's modulus": {"bar": "missed, with an error in a change of 31%, against a bar of 22% and 143% for predicting no change", "least_change_taken_as_resolved": "37%"}, "dielectric constant κ": {"bar": "missed, with an error in a change of 23%, against a bar of 15% and 40% for predicting no change", "least_change_taken_as_resolved": "27%"}, "mean bond length": {"bar": "missed, with an error in a change of 2.7% among films, against a bar of 2% and 22% for predicting no change", "least_change_taken_as_resolved": "4%"}, "mean coordination number": {"bar": "missed, with an error in a change of 13% (15% among films), against a bar of 10% and 69% for predicting no change", "least_change_taken_as_resolved": "17%"}}, "failed": {"refractive index": "an error in a change of 76%, against a bar of 3.5% and 18% for predicting no change"}}, "atoms_in_the_cell": {"B": 81, "C": 8, "H": 13, "N": 8}, "density_g_per_cm3": 2.34, "youngs_modulus_gpa": 342.78, "mean_coordination": 5.32, "mean_bond_length_angstrom": 1.746, "formation_energy_ev_per_atom": 0.106, "pressure_gpa": 1.847, "bulk_modulus_gpa": 180.732, "shear_modulus_gpa": 144.767, "hse06_gap_between_levels_at_gamma_ev": 0.781, "failures": ["It gave no response to a field. Its gap in r²SCAN is under 0.25 eV, which is too narrow for a finite field."], "structure_from_the_learned_potential": {"cubic_cell_side_angstrom": 9.199, "positions_angstrom": {"B": [[3.868, 6.636, 3.841], [2.378, 2.858, 4.715], [5.048, 5.892, 2.853], [0.875, 7.615, 2.709], [2.305, 1.582, 2.075], [8.871, 0.058, 2.869], [3.729, 4.138, 0.576], [5.04, 7.732, 2.858], [4.961, 1.543, 3.861], [4.778, 2.866, 0.772], [3.458, 1.392, 4.694], [2.325, 4.18, 8.9], [0.855, 6.56, 4.164], [0.064, 2.681, 1.344], [3.66, 0.255, 5.86], [4.509, 7.002, 9.179], [6.622, 4.855, 2.188], [4.434, 5.623, 1.18], [1.151, 3.359, 5.823], [2.687, 8.956, 4.474], [5.336, 6.699, 5.983], [6.486, 8.143, 6.51], [7.775, 1.987, 7.976], [1.395, 7.961, 5.251], [9.155, 6.238, 7.246], [0.02, 7.107, 5.818], [3.842, 1.234, 2.631], [1.195, 2.699, 9.051], [8.07, 4.991, 7.706], [8.777, 3.375, 3.86], [8.211, 4.782, 5.89], [3.364, 8.087, 3.216], [4.917, 2.622, 2.55], [7.713, 6.65, 8.345], [7.564, 0.733, 0.093], [8.65, 1.051, 1.455], [2.078, 1.38, 3.756], [3.501, 5.076, 5.968], [3.269, 8.307, 0.351], [8.577, 6.472, 3.083], [2.926, 6.576, 0.659], [2.437, 6.662, 2.776], [6.231, 3.441, 3.339], [6.408, 5.176, 8.275], [1.918, 3.228, 7.454], [5.605, 6.692, 7.773], [2.944, 7.819, 5.853], [8.693, 7.737, 0.343], [2.224, 4.865, 7.105], [3.454, 5.306, 2.639], [0.104, 8.93, 5.929], [1.119, 1.277, 0.964], [8.463, 0.249, 4.518], [5.805, 0.451, 5.902], [6.822, 4.172, 6.814], [5.506, 5.243, 6.799], [3.367, 2.922, 1.961], [8.53, 7.801, 2.051], [8.999, 0.557, 7.617], [0.95, 0.124, 4.171], [3.933, 8.933, 1.913], [0.402, 2.215, 7.599], [7.371, 1.403, 4.171], [8.739, 3.142, 8.853], [2.425, 7.924, 1.77], [8.057, 6.489, 4.69], [7.643, 8.081, 3.468], [7.574, 6.761, 0.955], [8.222, 7.962, 7.136], [5.536, 4.459, 0.449], [7.889, 8.043, 5.449], [6.564, 5.498, 4.999], [7.617, 2.375, 0.76], [1.834, 3.007, 3.021], [4.687, 2.551, 5.316], [5.153, 8.279, 0.904], [1.329, 0.847, 8.501], [6.459, 7.362, 4.921], [3.359, 3.868, 3.493], [0.05, 0.026, 0.091], [6.291, 3.234, 1.483]], "C": [[2.629, 9.147, 8.353], [3.778, 3.778, 5.037], [6.051, 0.564, 4.276], [3.371, 8.857, 7.226], [3.846, 6.591, 5.427], [6.654, 2.611, 6.983], [1.758, 5.691, 9.15], [7.947, 5.57, 1.919]], "H": [[8.78, 4.379, 8.595], [2.873, 2.55, 7.227], [1.336, 5.512, 4.374], [5.533, 0.938, 0.063], [4.425, 4.695, 7.009], [6.042, 8.91, 8.337], [8.702, 4.946, 1.471], [1.899, 6.932, 7.45], [4.747, 8.94, 5.642], [4.581, 2.024, 9.152], [6.451, 7.22, 1.073], [4.244, 8.285, 7.517], [0.853, 5.727, 0.562]], "N": [[9.152, 3.885, 5.221], [0.42, 3.309, 2.696], [6.156, 8.315, 3.728], [6.122, 0.092, 0.095], [1.402, 6.074, 7.719], [6.02, 4.911, 3.657], [7.418, 2.774, 3.87], [5.707, 1.954, 6.305]]}}, "structure_relaxed_by_dft": {"cubic_cell_side_angstrom": 9.199, "positions_angstrom": {"B": [[3.833, 6.64, 3.865], [2.365, 2.866, 4.681], [5.036, 5.874, 2.906], [0.872, 7.6, 2.772], [2.306, 1.617, 2.051], [8.834, 0.103, 2.888], [3.757, 4.117, 0.545], [5.059, 7.712, 2.846], [4.989, 1.542, 3.804], [4.78, 2.839, 0.753], [3.47, 1.427, 4.667], [2.339, 4.183, 8.88], [0.857, 6.553, 4.215], [0.074, 2.709, 1.324], [3.657, 0.245, 5.827], [4.503, 6.985, 9.179], [6.534, 4.879, 2.126], [4.453, 5.609, 1.213], [1.178, 3.395, 5.852], [2.672, 8.967, 4.479], [5.319, 6.729, 6.001], [6.426, 8.117, 6.484], [7.766, 2.016, 7.937], [1.368, 8.005, 5.317], [9.181, 6.201, 7.253], [0.037, 7.088, 5.829], [3.812, 1.206, 2.653], [1.178, 2.699, 9.028], [8.083, 4.95, 7.725], [8.777, 3.389, 3.858], [8.251, 4.821, 5.86], [3.371, 8.099, 3.231], [4.917, 2.626, 2.534], [7.745, 6.628, 8.384], [7.586, 0.732, 0.025], [8.636, 1.084, 1.461], [2.096, 1.362, 3.717], [3.522, 5.06, 5.968], [3.278, 8.328, 0.337], [8.506, 6.467, 3.11], [2.894, 6.587, 0.652], [2.432, 6.685, 2.752], [6.249, 3.417, 3.325], [6.42, 5.179, 8.277], [1.92, 3.193, 7.459], [5.556, 6.673, 7.788], [2.936, 7.857, 5.856], [8.804, 7.691, 0.426], [2.216, 4.805, 7.051], [3.419, 5.322, 2.649], [0.051, 8.906, 6.03], [1.112, 1.311, 0.948], [8.55, 0.284, 4.584], [5.794, 0.459, 5.89], [6.814, 4.182, 6.804], [5.51, 5.231, 6.772], [3.394, 2.967, 1.951], [8.558, 7.779, 2.091], [8.915, 0.547, 7.68], [1.005, 9.189, 3.99], [3.971, 8.924, 1.914], [0.372, 2.225, 7.562], [7.424, 1.392, 4.189], [8.727, 3.171, 8.823], [2.456, 7.925, 1.753], [8.038, 6.422, 4.739], [7.644, 8.096, 3.469], [7.62, 6.749, 0.982], [8.195, 7.886, 7.166], [5.542, 4.457, 0.445], [7.878, 8.028, 5.478], [6.537, 5.448, 5.039], [7.611, 2.389, 0.728], [1.822, 3.027, 2.988], [4.638, 2.547, 5.302], [5.147, 8.284, 0.862], [1.302, 0.844, 8.496], [6.469, 7.334, 4.897], [3.327, 3.872, 3.494], [0.048, 0.026, 0.135], [6.298, 3.216, 1.471]], "C": [[2.634, 9.183, 8.348], [3.801, 3.8, 5.016], [6.082, 0.581, 4.28], [3.424, 8.971, 7.242], [3.835, 6.592, 5.464], [6.644, 2.616, 6.941], [1.731, 5.684, 9.166], [7.916, 5.54, 1.949]], "H": [[8.883, 4.44, 8.616], [2.865, 2.501, 7.226], [1.258, 5.471, 4.435], [5.568, 0.972, 0.111], [4.424, 4.68, 7.01], [5.99, 9.0, 8.284], [8.673, 4.886, 1.539], [1.929, 6.892, 7.455], [4.745, 8.938, 5.573], [4.573, 1.96, 9.169], [6.491, 7.201, 1.025], [4.298, 8.394, 7.517], [0.807, 5.785, 0.562]], "N": [[9.151, 3.897, 5.208], [0.422, 3.346, 2.672], [6.168, 8.323, 3.716], [6.13, 0.102, 0.063], [1.423, 6.04, 7.729], [5.982, 4.863, 3.706], [7.435, 2.768, 3.871], [5.678, 1.96, 6.293]]}}, "run_times": ["melt and quenches on learned NEPs in LAMMPS, and an anneal on PET-MAD-S 1.6, 6 runs (107 to 110 atoms): 6,403 to 7,460 s each on 4 vCPUs (AMD EPYC).", "r²SCAN+rVV10 relaxation in VASP, 6 runs (107 to 110 atoms): 399 to 1,043 s each on 16 vCPUs (AMD EPYC, Intel Xeon).", "r²SCAN response to a field in VASP, with no result: 45 s on 16 vCPUs (AMD EPYC).", "r²SCAN+rVV10 elastic constants in VASP, 6 runs (107 to 110 atoms): 652 to 1,230 s each on 16 vCPUs (AMD EPYC, Intel Xeon).", "HSE06 levels in VASP, 4 runs (108 to 110 atoms): 35 to 61 s each on 16 vCPUs (Intel Xeon).", "r²SCAN optical spectrum in VASP, 4 runs (108 to 110 atoms): 203 to 260 s each on 16 vCPUs (AMD EPYC, Intel Xeon).", "r²SCAN response to a field in VASP, 3 runs (108 to 109 atoms): 586 to 1,269 s each on 16 vCPUs (AMD EPYC, Intel Xeon).", "r²SCAN+rVV10 force constants in VASP, 3 runs (108 to 109 atoms): 448 to 563 s each on 16 vCPUs (AMD EPYC)."]}